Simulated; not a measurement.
{"material": "amorphous Zr₀.₉Sc₀.₁O₁.₉₅ on InAs", "family": "amorphous insulators on silicon, germanium and other cubic channels", "design": {"channel": "InAs", "host": "Zr", "guest": "Sc", "share": 0.1, "nitrogen": 0}, "what": "one cell of amorphous Zr₀.₉Sc₀.₁O₁.₉₅", "formula": "Sc4Zr31O68", "method": "Quenched from the melt with the learned potential PET-MAD, which also gave the vibrations, and relaxed with its cell in r²SCAN (our DFT code). The gap with vibrations is from one snapshot, so its difference from the gap at rest is noisy. A gap is at Γ. It passes over one filled level for every 20 anions, and up to as many empty ones that are spread over fewer than ten atoms. The optical permittivity is from r²SCAN in VASP.", "check_against_measurements": {"summary": "This method failed its check, against internal photoemission from one group on 12 channels and photoemission from seven groups on silicon. Between channels, a change in the insulator's conduction edge over the channel's valence edge was 0.68 eV off (root mean square), where 0.5 was allowed and predicting no change gives 0.70. A change of insulator was 0.69 eV off for electrons, against 0.64, and 0.87 for holes, against 0.92. Without silica, both were about twice as far off as predicting no change. Against internal photoemission, the conduction edges of insulators other than silica lay 0.5 eV too low on silicon, on average, and 0.5 eV too high on germanium. Barriers for holes were 0.7 eV too high on average, and Al₂O₃'s and HfO₂'s on silicon 0.9 to 2.3 eV too high. Nine of the alloy channels weren't compared, SiGe among them. The channel's gap, which the barrier for electrons subtracts, is unchecked, as are the density, the permittivity and the bonds.", "properties": {}}, "caveats": ["By our own rule, a cell is partly crystallised if its cations' strongest Bragg peak is over half a perfect crystal's. Glassy ones have 0.15 to 0.4 of it, and some lie between.", "The hybrid's gaps of these glasses can miss those of real films by about 2 eV either way. Silica's is 9.9 eV against a measured 8.9 (Afanas'ev and Stesmans, 2000)."], "quench_ps": 13.8, "partly_crystallised": false, "density_g_cm3": 5.001, "optical_permittivity_zz": 4.287, "gap_ev": {"r2scan": 4.258, "hse06": 5.333, "dielectric_dependent_pbe0": 5.941, "dielectric_dependent_pbe0_with_vibrations": 5.669}, "cations": {"Sc": {"anions_around": 6.25, "median_bond_angstrom": 2.116}, "Zr": {"anions_around": 6.516, "median_bond_angstrom": 2.121}}, "largest_force_left_ev_angstrom": 0.024, "structure_from_learned_potential": {"lattice_angstrom": [[11.082, 0.0, 0.0], [0.0, 11.082, 0.0], [0.0, 0.0, 11.082]], "sites_fractional": [["O", 0.8832, 0.5944, 0.3635], ["Zr", 0.2882, 0.4392, 0.3798], ["Zr", 0.6179, 0.889, 0.845], ["O", 0.8485, 0.7383, 0.6727], ["Zr", 0.9969, 0.8403, 0.7274], ["O", 0.4776, 0.9454, 0.7455], ["O", 0.9193, 0.4911, 0.8553], ["Zr", 0.4382, 0.3554, 0.9274], ["O", 0.5535, 0.0156, 0.9783], ["O", 0.7121, 0.0462, 0.8051], ["Zr", 0.4256, 0.1094, 0.7231], ["O", 0.754, 0.5146, 0.6845], ["O", 0.8897, 0.6719, 0.1084], ["O", 0.17, 0.8578, 0.7957], ["Zr", 0.6206, 0.3572, 0.6783], ["Zr", 0.1575, 0.9998, 0.9225], ["O", 0.922, 0.281, 0.5099], ["O", 0.3704, 0.8069, 0.4991], ["Zr", 0.0647, 0.5909, 0.415], ["O", 0.987, 0.7152, 0.8747], ["O", 0.966, 0.0284, 0.1089], ["Zr", 0.3027, 0.6138, 0.1468], ["O", 0.4483, 0.3264, 0.3168], ["O", 0.8107, 0.0554, 0.3932], ["O", 0.602, 0.1524, 0.37], ["O", 0.3184, 0.615, 0.7938], ["O", 0.8499, 0.182, 0.9414], ["O", 0.2735, 0.4299, 0.1936], ["O", 0.9646, 0.5428, 0.5726], ["O", 0.423, 0.5664, 0.3252], ["Zr", 0.4326, 0.9032, 0.0886], ["Zr", 0.4871, 0.6402, 0.8945], ["Zr", 0.6799, 0.9948, 0.272], ["O", 0.7069, 0.132, 0.1421], ["O", 0.2606, 0.9484, 0.3233], ["O", 0.3417, 0.3048, 0.7372], ["O", 0.78, 0.28, 0.7222], ["Zr", 0.3059, 0.478, 0.6727], ["O", 0.0924, 0.4235, 0.3665], ["Zr", 0.7971, 0.6289, 0.5371], ["O", 0.6742, 0.352, 0.2638], ["O", 0.9756, 0.9758, 0.8636], ["O", 0.9136, 0.2464, 0.278], ["O", 0.5989, 0.3156, 0.0357], ["O", 0.8445, 0.4023, 0.0814], ["Zr", 0.6683, 0.1546, 0.9535], ["Sc", 0.1763, 0.2688, 0.8127], ["O", 0.1336, 0.427, 0.7177], ["O", 0.4466, 0.5175, 0.0302], ["Zr", 0.9771, 0.5209, 0.0287], ["Zr", 0.5774, 0.468, 0.3738], ["O", 0.3327, 0.7364, 0.9986], ["Zr", 0.7809, 0.7168, 0.2628], ["Zr", 0.9387, 0.9323, 0.4543], ["O", 0.1098, 0.1757, 0.9732], ["Zr", 0.0657, 0.2364, 0.3973], ["O", 0.5424, 0.2057, 0.6068], ["O", 0.7837, 0.8781, 0.1658], ["Zr", 0.8774, 0.116, 0.7624], ["Zr", 0.2425, 0.9339, 0.4941], ["O", 0.6208, 0.83, 0.3223], ["O", 0.1269, 0.166, 0.2214], ["O", 0.0806, 0.0586, 0.4466], ["O", 0.0582, 0.3668, 0.0868], ["Zr", 0.7744, 0.2462, 0.3951], ["Zr", 0.2223, 0.2799, 0.1044], ["O", 0.0104, 0.8622, 0.299], ["O", 0.9108, 0.9842, 0.6376], ["Sc", 0.6839, 0.4673, 0.0961], ["O", 0.6185, 0.6258, 0.4693], ["Zr", 0.1229, 0.9689, 0.2065], ["Zr", 0.5395, 0.2189, 0.1962], ["O", 0.2262, 0.5479, 0.5201], ["Sc", 0.1858, 0.704, 0.9], ["Zr", 0.9397, 0.4018, 0.6894], ["Zr", 0.4774, 0.7363, 0.3806], ["O", 0.3969, 0.2279, 0.0756], ["O", 0.0128, 0.2329, 0.7378], ["O", 0.6852, 0.3795, 0.4986], ["O", 0.1496, 0.5898, 0.0387], ["Zr", 0.789, 0.6426, 0.8294], ["O", 0.434, 0.4181, 0.5269], ["O", 0.2613, 0.0962, 0.8075], ["Zr", 0.9151, 0.8546, 0.03], ["O", 0.1011, 0.8514, 0.0468], ["O", 0.2588, 0.3666, 0.9442], ["O", 0.2484, 0.2684, 0.439], ["O", 0.6114, 0.7157, 0.7738], ["Sc", 0.4312, 0.2164, 0.4684], ["O", 0.5442, 0.2295, 0.8314], ["O", 0.5448, 0.7929, 0.9867], ["O", 0.7859, 0.8215, 0.9037], ["O", 0.506, 0.4682, 0.7854], ["O", 0.2742, 0.9929, 0.0672], ["O", 0.0808, 0.8318, 0.5527], ["O", 0.8171, 0.7937, 0.4392], ["Zr", 0.9447, 0.2181, 0.0956], ["O", 0.6553, 0.5881, 0.2339], ["O", 0.4041, 0.7693, 0.2138], ["O", 0.5034, 0.0245, 0.2105], ["O", 0.3461, 0.073, 0.5565], ["O", 0.1896, 0.6361, 0.2926], ["O", 0.6728, 0.5706, 0.9483]]}, "structure_after_r2scan": {"lattice_angstrom": [[11.125, -0.044, 0.158], [-0.044, 10.977, -0.312], [0.158, -0.312, 11.147]], "sites_fractional": [["O", 0.8906, 0.6, 0.3731], ["Zr", 0.2824, 0.4491, 0.3742], ["Zr", 0.6174, 0.884, 0.8421], ["O", 0.8431, 0.7397, 0.684], ["Zr", 0.0029, 0.8313, 0.7215], ["O", 0.4944, 0.9393, 0.7277], ["O", 0.9158, 0.4867, 0.8599], ["Zr", 0.4513, 0.356, 0.9454], ["O", 0.546, 0.0174, 0.975], ["O", 0.7177, 0.0391, 0.8056], ["Zr", 0.4302, 0.0985, 0.7128], ["O", 0.7585, 0.5091, 0.6905], ["O", 0.8897, 0.6677, 0.1056], ["O", 0.1715, 0.8492, 0.7914], ["Zr", 0.6286, 0.3506, 0.6881], ["Zr", 0.1585, 0.9975, 0.9205], ["O", 0.922, 0.2864, 0.5117], ["O", 0.3731, 0.809, 0.482], ["Zr", 0.0677, 0.6097, 0.4317], ["O", 0.9837, 0.7147, 0.8721], ["O", 0.9639, 0.0296, 0.1059], ["Zr", 0.302, 0.6155, 0.1491], ["O", 0.4402, 0.3192, 0.3314], ["O", 0.8154, 0.0575, 0.3902], ["O", 0.6145, 0.1567, 0.3652], ["O", 0.3201, 0.6159, 0.7998], ["O", 0.8496, 0.1831, 0.942], ["O", 0.2719, 0.4277, 0.1886], ["O", 0.9663, 0.5479, 0.5808], ["O", 0.4281, 0.5638, 0.3233], ["Zr", 0.4221, 0.906, 0.0921], ["Zr", 0.4834, 0.6371, 0.8949], ["Zr", 0.6816, 0.9997, 0.2673], ["O", 0.7067, 0.1318, 0.1352], ["O", 0.2589, 0.9278, 0.2977], ["O", 0.3238, 0.2886, 0.6814], ["O", 0.7832, 0.2722, 0.7266], ["Zr", 0.2996, 0.4789, 0.6712], ["O", 0.0891, 0.4328, 0.3671], ["Zr", 0.7947, 0.6292, 0.5439], ["O", 0.6686, 0.3596, 0.27], ["O", 0.9767, 0.9695, 0.8597], ["O", 0.9084, 0.2547, 0.2765], ["O", 0.6036, 0.3187, 0.0452], ["O", 0.8457, 0.4023, 0.0879], ["Zr", 0.6664, 0.1527, 0.954], ["Sc", 0.1804, 0.2598, 0.7958], ["O", 0.1304, 0.4301, 0.7272], ["O", 0.4428, 0.5254, 0.0365], ["Zr", 0.9794, 0.516, 0.0291], ["Zr", 0.57, 0.4679, 0.3908], ["O", 0.3239, 0.7424, 0.0091], ["Zr", 0.7955, 0.7261, 0.2728], ["Zr", 0.9352, 0.938, 0.4517], ["O", 0.1055, 0.1739, 0.9625], ["Zr", 0.0608, 0.2496, 0.3907], ["O", 0.5419, 0.2081, 0.6041], ["O", 0.7841, 0.8754, 0.1644], ["Zr", 0.8841, 0.1117, 0.7678], ["Zr", 0.2427, 0.9255, 0.4716], ["O", 0.637, 0.8406, 0.3368], ["O", 0.1239, 0.1738, 0.2154], ["O", 0.0832, 0.0532, 0.4147], ["O", 0.0608, 0.3651, 0.0828], ["Zr", 0.7716, 0.2519, 0.3965], ["Zr", 0.2219, 0.2722, 0.0926], ["O", 0.9929, 0.8565, 0.2873], ["O", 0.9299, 0.9797, 0.6359], ["Sc", 0.6894, 0.4764, 0.1076], ["O", 0.6182, 0.6297, 0.4798], ["Zr", 0.1126, 0.9763, 0.2102], ["Zr", 0.539, 0.2203, 0.2047], ["O", 0.2211, 0.5538, 0.5291], ["Sc", 0.1814, 0.7064, 0.9084], ["Zr", 0.943, 0.4009, 0.6886], ["Zr", 0.494, 0.7371, 0.3715], ["O", 0.4008, 0.2327, 0.0848], ["O", 0.0162, 0.2287, 0.7283], ["O", 0.6829, 0.3839, 0.5067], ["O", 0.1501, 0.5882, 0.0398], ["Zr", 0.7894, 0.6373, 0.8386], ["O", 0.4275, 0.4346, 0.5268], ["O", 0.2709, 0.0898, 0.8069], ["Zr", 0.9139, 0.852, 0.0276], ["O", 0.1011, 0.852, 0.039], ["O", 0.2744, 0.3476, 0.9296], ["O", 0.233, 0.281, 0.4429], ["O", 0.6115, 0.7036, 0.7774], ["Sc", 0.3996, 0.2394, 0.4977], ["O", 0.5405, 0.2246, 0.8336], ["O", 0.5345, 0.7972, 0.9811], ["O", 0.7777, 0.8197, 0.9134], ["O", 0.4999, 0.4556, 0.7919], ["O", 0.2683, 0.0073, 0.066], ["O", 0.0843, 0.8149, 0.5325], ["O", 0.819, 0.7967, 0.4569], ["Zr", 0.9415, 0.2207, 0.0945], ["O", 0.6629, 0.6018, 0.2474], ["O", 0.4227, 0.7645, 0.2095], ["O", 0.5042, 0.0249, 0.2126], ["O", 0.3408, 0.0653, 0.548], ["O", 0.1986, 0.6352, 0.3046], ["O", 0.6693, 0.5649, 0.9535]]}, "run_times": ["r²SCAN and HSE06 on the channel's crystal in our DFT code (8 atoms): 52 s on 16 vCPUs (AMD EPYC).", "melt, quench and vibrations of the glass with PET-MAD, 6 runs (103 atoms): 1,187 to 2,094 s each on 4 vCPUs (AMD EPYC, Intel Xeon).", "r²SCAN relaxation of the glass in our DFT code, 6 runs (103 atoms): 127 to 1,680 s each on 16 vCPUs (AMD EPYC, Intel Xeon).", "levels of the glass in our DFT code, once with HSE06 and twice with dielectric-dependent PBE0, 6 runs (103 atoms): 206 to 635 s each on 16 vCPUs (AMD EPYC, Intel Xeon).", "melt and quench of the insulator on the channel with PET-MAD, 10 runs (262 atoms): 1,004 to 2,308 s each on 16 vCPUs (AMD EPYC).", "r²SCAN relaxation of the stack in our DFT code, 10 runs (262 atoms): 303 to 997 s each on 16 vCPUs (AMD EPYC, Intel Xeon)."]}